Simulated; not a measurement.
{"what": "Decomposition of Rh(Me-amd)(CO)2 in the gas", "formula": "RhC6H9N2O2", "abbreviations": {"Me-amd": "N,N'-dimethylacetamidinate, C4H9N2"}, "about": "The first step by which one uncharged molecule falls into two, in the gas, which competes with atomic layer deposition. Routes of several steps, chains of radicals, reactions between molecules and those on surfaces weren't searched, and any of them can be far faster. The molecule is a precursor, a co-reactant or a possible by-product of a cycle that deposits a conductor, and may never have been made. Formulas show which atoms are joined, and no multiple bonds.", "method": {"program": "The DFT code, in Gaussian basis sets, with all electrons and scalar relativity (X2C), but for the values that are marked as in plane waves.", "search": "The learned potential OrbMol-v2 searched each species' shapes, conformers and spins. It also ranked the breaking of every bond outside a ring, and the usual eliminations, in which an atom or group moves through a ring of up to six to another that then leaves. It sought the saddles of up to six with low products. DFT followed the loss of each ligand from a metal, and what the potential found likeliest of the rest. Retro-ene steps, those that break two bonds of a ring, and most within one alkyl group weren't searched.", "structures": "The lowest few forms of each low spin, and the saddles, were relaxed in PBE0-D3(BJ), which also gave the harmonic vibrations. That used x2c-TZVPPall on C and H, and the energies' basis on other atoms.", "energies": "Single points on those structures, each with a search for lower electronic states, in x2c-TZVPPall (quadruple zeta from K on) with added diffuse functions, and with no counterpoise correction. Open shells are unrestricted, and so is a singlet where that lowers it. Each species has the spin that is lowest in ωB97M-V, which is the main method, and a saddle has the molecule's. ωB97M(2) is a double hybrid, which can fail badly for a partly filled d shell.", "CCSD(T)": "On restricted Hartree–Fock orbitals, in x2c-TZVPPall, plus MP2's change on going to x2c-QZVPPall with added diffuse functions. Hf to Hg instead have cc-pwCVTZ-PP and cc-pwCVQZ-PP, with core potentials. The valence is correlated, with any shells just under it. It isn't extrapolated to a complete basis.", "plane_waves": "Four functionals that are used on metals' surfaces are shown for comparison, and enter no rate. They are PAW single points on the same structures and spins, with 10 Å or more between periodic images, and cutoffs centred on 510 or 570 eV. RPBE has no dispersion, and optB88-vdW is close kin to rev-vdW-DF2, so their agreement shows little.", "thermal_terms": "An ideal gas of rigid rotors with unscaled harmonic vibrations, in one conformer. The entropy of modes under about 100 cm⁻¹ is damped by Grimme's formula. All the methods share these terms, and the spin–orbit shift.", "charges_and_bond_orders": "Intrinsic charges come from the DFT code's own form of intrinsic atomic orbitals, and bond orders are Wiberg–Mayer indices in similar orbitals.", "rates": "A channel with a saddle has transition-state theory's rate, with no tunnelling. One without is a rough ceiling, as no path was calculated: the equilibrium constant, times the rate at which its products would rejoin at every collision of hard spheres 5 Å across. That ceiling and kT/h cap every channel. A barrier to rejoining, a change of spin or the need to line up can make the real rate lower by powers of ten. Each is then slowed to 100 Pa of N2 by Lindemann and Hinshelwood's formula, with strong collisions and harmonic states. They're forward rates alone, and an error of 10 kJ/mol changes one 8-fold at 300 °C. The shared entropies' error can be tenfold too, and isn't in the spread."}, "check_against_measurements": "On 25 measured binding enthalpies of neutral ligands (mostly CO on transition metals, and amines and ethers on group 13), ωB97M-V is off by a mean of 13 kJ/mol (12%), and misses the marks that were set beforehand. On 30 measured transition metals' bond enthalpies (nearly all to F, Cl or methyl, and none of them to Zr or Hf), ωB97M-V is off by a mean of 18 kJ/mol (4.8%), and passes the marks that were set beforehand. Those had too few cases like this molecule's fastest channel to check it. Against 5 measured rates of silanes' and aluminium alkyls' eliminations at high pressure, the rates were off by a mean factor of 18.1 in ωB97M-V, 19.8 in PBE0-D3(BJ) and 86.0 in r²SCAN-D4. As free-energy barriers, in ωB97M-V, 8 differences between them of over 0.2 eV (0.68 on average) were 29% off, and 100% had the right sign. So ωB97M-V missed our pass mark (tenfold, with differences under 50% off and 85% right in sign). No transition metal's rate was checked, nor the slowing at low pressure.", "searched": {"starts_of_the_molecule": 34, "channels_ranked_by_the_learned_potential": 10, "saddles_sought": 0, "saddles_that_it_found": 0}, "doubts": ["Some of these results are doubtful; see the notes after them."], "channels": [{"reaction": "Rh(Me-amd)(CO)2 → Rh(Me-amd)(CO) + CO", "how": "a ligand leaves the metal", "products_less_the_molecule": {"enthalpy_at_298_K_kJ_per_mol": {"ωB97M-V": 198.1, "PBE0-D3(BJ)": 225.5, "r²SCAN-D4": 243.0, "ωB97M(2)": 221.9, "CCSD(T)": 214.1}, "agreement": "They agree on its sign, and span 45 kJ/mol, or 23% of ωB97M-V's.", "the_same_in_plane_waves": {"rev-vdW-DF2": 231.9, "r²SCAN+rVV10": 244.0, "optB88-vdW": 226.8, "RPBE": 204.6}, "spin–orbit_shift_within_those_kJ_per_mol (self-consistent two-component PBE0's)": -0.5, "PBE0-D3(BJ)_entropy_at_298_K_and_1_bar_J_per_mol_K": 163}, "ceiling_on_the_forward_rate_at_300_°C": {"log10_per_s_in_100_Pa_of_N2": {"ωB97M-V": 0.4, "PBE0-D3(BJ)": -2.1, "r²SCAN-D4": -3.7, "ωB97M(2)": -1.8, "CCSD(T)": -1.1}, "in_ωB97M-V": {"at_high_pressure": {"log10_per_s": 0.4, "Arrhenius_energy_kJ_per_mol": 196, "log10_of_the_prefactor_per_s": 18.3}, "log10_of_the_share_of_10_Pa_of_this_reactant_that_this_step_alone_would_split_at_equilibrium": -2.7}}}, {"reaction": "Rh(Me-amd)(CO)2 → Rh(CO)2 + Me-amd", "how": "a ligand leaves the metal", "products_less_the_molecule": {"enthalpy_at_298_K_kJ_per_mol": {"ωB97M-V": 369.4, "PBE0-D3(BJ)": 363.1, "r²SCAN-D4": 368.1, "ωB97M(2)": 405.4, "CCSD(T)": 396.3}, "agreement": "They agree on its sign, and span 42 kJ/mol, or 11% of ωB97M-V's.", "the_same_in_plane_waves": {"rev-vdW-DF2": 374.1, "r²SCAN+rVV10": 372.8, "optB88-vdW": 368.7, "RPBE": 310.7}, "spin–orbit_shift_within_those_kJ_per_mol (self-consistent two-component PBE0's)": -0.2, "PBE0-D3(BJ)_entropy_at_298_K_and_1_bar_J_per_mol_K": 202}, "ceiling_on_the_forward_rate_at_300_°C": {"log10_per_s_in_100_Pa_of_N2": {"ωB97M-V": -13.1, "PBE0-D3(BJ)": -12.5, "r²SCAN-D4": -13.0, "ωB97M(2)": -16.4, "CCSD(T)": -15.5}, "in_ωB97M-V": {"at_high_pressure": {"log10_per_s": -13.1, "Arrhenius_energy_kJ_per_mol": 372, "log10_of_the_prefactor_per_s": 20.8}, "log10_of_the_share_of_10_Pa_of_this_reactant_that_this_step_alone_would_split_at_equilibrium": -9.4}}}], "these_channels_together": {"conditions": "10 Pa of the vapour in 100 Pa of N2. In ωB97M-V at 300 °C the fastest is Rh(Me-amd)(CO)2 → Rh(Me-amd)(CO) + CO, which has only a ceiling. It's for single molecules, with no oligomer counted.", "fastest_of_them_at_300_°C": "the same in every method", "log10_of_the_ceiling_on_the_forward_rate_per_s": {"100 °C": {"ωB97M-V": -9.2, "PBE0-D3(BJ)": -13.1, "r²SCAN-D4": -15.5, "ωB97M(2)": -12.6, "CCSD(T)": -11.5}, "200 °C": {"ωB97M-V": -3.4, "PBE0-D3(BJ)": -6.4, "r²SCAN-D4": -8.4, "ωB97M(2)": -6.0, "CCSD(T)": -5.2}, "300 °C": {"ωB97M-V": 0.4, "PBE0-D3(BJ)": -2.1, "r²SCAN-D4": -3.7, "ωB97M(2)": -1.8, "CCSD(T)": -1.1}, "400 °C": {"ωB97M-V": 3.0, "PBE0-D3(BJ)": 0.9, "r²SCAN-D4": -0.4, "ωB97M(2)": 1.2, "CCSD(T)": 1.8}}, "spread_across_methods_in_powers_of_ten": {"100 °C": 6.3, "200 °C": 5.0, "300 °C": 4.1, "400 °C": 3.5}, "°C_at_which_the_ceiling_on_the_forward_rate_reaches_0.01_per_s": {"ωB97M-V": 230, "PBE0-D3(BJ)": 305, "r²SCAN-D4": 350, "ωB97M(2)": 295, "CCSD(T)": 275}, "°C_at_which_Rh(Me-amd)(CO)2 → Rh(Me-amd)(CO) + CO_alone_would_split_1%_of_10_Pa_of_its_reactant_at_equilibrium": {"ωB97M-V": 350, "PBE0-D3(BJ)": 435, "r²SCAN-D4": 490, "ωB97M(2)": 425, "CCSD(T)": 400}}, "species": [{"species": "Rh(Me-amd)(CO)2", "spin_in_ωB97M-V": "singlet", "spins_relaxed_in_DFT": ["singlet"], "in_PBE0-D3(BJ)": {"ligands": [{"ligand": "Me-amd", "count": 1, "distances_Å": {"Rh–N": [2.067, 2.067]}, "summed_bond_order": 0.76, "intrinsic_charge_e": -0.34}, {"ligand": "CO", "count": 2, "distances_Å": {"Rh–C": [1.846]}, "summed_bond_order": 1.02, "intrinsic_charge_e": -0.05}], "centre's_charge_e": {"intrinsic": 0.45, "Bader": 0.65}, "dipole_moment_D": 3.95, "highest_filled_level_eV": -5.97, "orbital_gap_eV": 4.67, "zero_point_energy_kJ_per_mol": 390.4, "entropy_at_298_K_J_per_mol_K": 485, "atoms_Å": "Rh 0.000 0.000 0.000; C 2.291 -0.132 2.328; H 3.011 -0.533 1.616; H 2.824 0.593 2.951; H 1.967 -0.960 2.971; N 1.212 0.478 1.605; C 0.222 1.140 2.184; C 0.143 1.491 3.632; H 1.074 1.275 4.150; H -0.660 0.924 4.109; H -0.092 2.549 3.750; N -0.726 1.431 1.304; C -2.011 1.937 1.692; H -2.626 1.190 2.211; H -1.920 2.810 2.347; H -2.557 2.252 0.803; C -1.354 -0.143 -1.246; O -2.209 -0.222 -1.996; C 0.981 -1.289 -0.885; O 1.600 -2.090 -1.409"}}, {"species": "Rh(Me-amd)(CO)", "spin_in_ωB97M-V": "singlet", "spins_relaxed_in_DFT": ["singlet", "triplet"], "in_PBE0-D3(BJ)": {"ligands": [{"ligand": "Me-amd", "count": 1, "distances_Å": {"Rh–N": [1.977, 2.088]}, "summed_bond_order": 1.06, "intrinsic_charge_e": -0.21}, {"ligand": "CO", "count": 1, "distances_Å": {"Rh–C": [1.82]}, "summed_bond_order": 1.18, "intrinsic_charge_e": -0.13}], "centre's_charge_e": {"intrinsic": 0.34, "Bader": 0.53}, "atoms_Å": "Rh 0.000 0.000 0.000; C -0.046 -3.197 -0.898; H 0.369 -3.788 -1.720; H 0.263 -3.669 0.043; H -1.132 -3.274 -0.962; N 0.339 -1.817 -0.971; C 1.571 -1.426 -1.226; C 2.705 -2.303 -1.636; H 3.250 -2.648 -0.753; H 3.405 -1.762 -2.271; H 2.348 -3.179 -2.173; N 1.682 -0.114 -1.034; C 2.923 0.579 -0.857; H 3.369 0.407 0.130; H 2.755 1.650 -0.967; H 3.649 0.279 -1.618; C 0.138 1.702 0.630; O 0.287 2.775 1.008"}}, {"species": "CO", "spin_in_ωB97M-V": "singlet", "in_PBE0-D3(BJ)": {"bond_lengths_Å": {"C–O": [1.12]}, "atoms_Å": "C 0.000 0.000 0.000; O -1.112 0.001 -0.160"}}, {"species": "Rh(CO)2", "spin_in_ωB97M-V": "doublet", "spins_relaxed_in_DFT": ["doublet"], "in_PBE0-D3(BJ)": {"ligands": [{"ligand": "CO", "count": 2, "distances_Å": {"Rh–C": [1.852]}, "summed_bond_order": 1.1, "intrinsic_charge_e": -0.1}], "centre's_charge_e": {"intrinsic": 0.19, "Bader": 0.28}, "atoms_Å": "Rh 0.000 0.000 0.000; C 1.359 -0.738 -1.020; O 2.176 -1.026 -1.763; C -0.289 1.567 -0.944; O -0.319 2.465 -1.649"}}, {"species": "Me-amd", "spin_in_ωB97M-V": "doublet", "in_PBE0-D3(BJ)": {"bond_lengths_Å": {"C–H": [1.09, 1.1], "C–N": [1.32, 1.33, 1.43], "C–C": [1.5]}, "atoms_Å": "C 0.000 0.000 0.000; H -0.305 0.853 -0.605; H 0.643 0.364 0.812; H -0.892 -0.425 0.479; N 0.674 -0.959 -0.820; C 1.104 -2.068 -0.248; C 0.920 -2.362 1.213; H -0.140 -2.379 1.479; H 1.360 -3.327 1.449; H 1.391 -1.594 1.831; N 1.739 -3.004 -0.951; C 1.951 -2.793 -2.351; H 1.500 -3.632 -2.890; H 1.565 -1.849 -2.737; H 3.027 -2.865 -2.543"}}], "relaxed_again_in_plane_waves": {"method": "From the same search, relaxed in rev-vdW-DF2 with the spin held, and with vibrations by finite differences. Its entropy is harmonic, at 1 bar, with softer modes raised to 50 cm⁻¹.", "species": [{"species": "Rh(Me-amd)(CO)2", "in_rev-vdW-DF2": {"spin": "singlet", "entropy_at_298_K_J_per_mol_K": 512, "wavenumbers_cm⁻¹_(imaginary_as_negative)": "47 53 57 67 82 102 110 120 152 205 230 260 327 377 461 474 492 500 523 541 555 577 609 790 928 1006 1054 1077 1093 1119 1141 1203 1345 1382 1399 1416 1424 1434 1441 1451 1452 1491 1512 1978 2040 2882 2889 2946 2950 2954 3012 3016 3016 3056"}}]}, "notes_on_the_results": {"doubts": ["ωB97M-V's energy of Rh(Me-amd)(CO)2 → Rh(CO)2 + Me-amd is 27 kJ/mol below CCSD(T)'s 411 (both electronic), so the main value is unsure.", "The energy of Rh(Me-amd)(CO)2 → Rh(CO)2 + Me-amd by ωB97M(2) lies 36 kJ/mol outside the other functionals' 378 to 385 (all electronic). Either side may be wrong.", "The DFT code warned of Me-amd in CCSD(T) (reference not lowest), so that method's value is less sure."]}, "run_times": ["search over shapes, conformers and spins, with the learned potential OrbMol-v2, 5 runs (2 to 20 atoms): 9 to 193 s each on 4 vCPUs (AMD EPYC, Intel Xeon).", "rev-vdW-DF2 relaxations and vibrations in plane waves, in the DFT code (20 atoms): 1,709 s on 8 vCPUs (AMD EPYC).", "single points in four functionals in plane waves, in the DFT code, in which at least one calculation stopped for want of memory, 3 runs (18 to 20 atoms): 83 to 119 s each on 8 vCPUs (AMD EPYC).", "single points in four functionals in plane waves, in the DFT code, 3 runs (18 to 20 atoms): 98 to 237 s each on 16 vCPUs (AMD EPYC).", "PBE0-D3(BJ) relaxations and vibrations, in the DFT code, 2 runs (18 to 20 atoms): 301 to 582 s each on 8 vCPUs (AMD EPYC).", "single points in four functionals, with PBE0's charges and bond orders, in the DFT code, 2 runs (18 to 20 atoms): 173 to 660 s each on 8 vCPUs (AMD EPYC).", "survey of the ways to fall apart, with the learned potential OrbMol-v2 (20 atoms): 75 s on 4 vCPUs (AMD EPYC).", "PBE0 single points without and with spin–orbit coupling, in the DFT code, 2 runs (18 to 20 atoms): 22 to 43 s each on 8 vCPUs (AMD EPYC).", "CCSD(T) in a triple-zeta basis, and MP2 in a quadruple-zeta one, in the DFT code (20 atoms): 31 s on one H200.", "CCSD(T) in a triple-zeta basis, and MP2 in a quadruple-zeta one, in the DFT code, 3 runs (15 to 18 atoms): 360 to 714 s each on 16 vCPUs (AMD EPYC, Intel Xeon).", "PBE0-D3(BJ) relaxations and vibrations, in the DFT code, 3 runs (2 to 15 atoms): 9 to 797 s each on 4 vCPUs (AMD EPYC).", "single points in four functionals, with PBE0's charges and bond orders, in the DFT code, 3 runs (2 to 15 atoms): 7 to 76 s each on 4 vCPUs (AMD EPYC).", "PBE0 single points without and with spin–orbit coupling, in the DFT code, 3 runs (2 to 15 atoms): 4 to 129 s each on 4 vCPUs (AMD EPYC).", "CCSD(T) in a triple-zeta basis, and MP2 in a quadruple-zeta one, in the DFT code (2 atoms): 4 s on 4 vCPUs (AMD EPYC).", "single points in four functionals in plane waves, in the DFT code, 3 runs (2 to 15 atoms): 57 to 116 s each on 8 vCPUs (AMD EPYC).", "CCSD(T) in a triple-zeta basis, and MP2 in a quadruple-zeta one, in the DFT code (5 atoms): 127 s on 8 vCPUs (AMD EPYC)."]}